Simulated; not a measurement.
{"series": "Dopants on 1.56% of the Zn sites of ZnSe (3.4×10²⁰ cm⁻³)", "what_changes": "the dopant", "about": "These values are gathered from the members' own records, and the series may have further members that aren't given here. A pair of members is compared in the methods that have both. The methods disagree on it if two put it in opposite orders, each by more than any stated margin, and it's otherwise too close to tell if one is within that margin. Signs are counted likewise. A percentage is null where the mean size is within the margin. Agreement between methods doesn't show that they're right.", "quantities": [{"quantity": "free electrons for each dopant, with holes negative", "methods_and_checks": ["Plane-wave PAW calculations in VASP 6.6.1 (our patched build) of ordered supercells with the undoped lattice, on r²SCAN's structures (with rVV10 in a layered host), with no spin–orbit coupling. Our own script unfolds their bands onto the host's."], "members": [{"member": "Li", "r²SCAN": -1.0, "TASK": -1.0, "LAK": -1.0}, {"member": "Na", "r²SCAN": -1.0, "TASK": -1.0, "LAK": -1.0}, {"member": "Al", "r²SCAN": 1.0, "TASK": 1.0, "LAK": 1.0}, {"member": "Cu", "note": "In r²SCAN, TASK and LAK it has a moment. In r²SCAN, TASK and LAK its carriers are neither clearly free nor clearly bound. In r²SCAN, TASK and LAK a band edge isn't well defined."}, {"member": "Ga", "note": "In TASK and LAK it has a moment. In TASK and LAK its carriers are neither clearly free nor clearly bound. In TASK and LAK a band edge isn't well defined.", "r²SCAN": 1.0}, {"member": "In", "note": "In TASK it has a moment. In TASK and LAK its carriers are neither clearly free nor clearly bound. In TASK a band edge isn't well defined.", "r²SCAN": 1.0}], "agreement": {"margin": 0.15, "all methods": {"on_each_member's_sign": {"agree": 3, "disagree": 0}, "on_each_pair's_order": {"agree": 2, "disagree": 0, "too_close_to_tell": 1}}, "TASK against r²SCAN": {"on_each_member's_sign": {"agree": 3, "disagree": 0}, "on_each_pair's_order": {"agree": 2, "disagree": 0, "too_close_to_tell": 1}, "mean_difference": 0.0, "mean_absolute_difference_as_percent_of_the_mean_size": 0.0, "mean_absolute_difference_in_changes_between_members_as_percent_of_their_mean_size": 0.0}, "LAK against r²SCAN": {"on_each_member's_sign": {"agree": 3, "disagree": 0}, "on_each_pair's_order": {"agree": 2, "disagree": 0, "too_close_to_tell": 1}, "mean_difference": 0.0, "mean_absolute_difference_as_percent_of_the_mean_size": 0.0, "mean_absolute_difference_in_changes_between_members_as_percent_of_their_mean_size": 0.0}}}, {"quantity": "the change in the gap between the host's band edges, at the undoped lattice, in eV", "methods_and_checks": ["Plane-wave PAW calculations in VASP 6.6.1 (our patched build) of ordered supercells with the undoped lattice, on r²SCAN's structures (with rVV10 in a layered host), with no spin–orbit coupling. Our own script unfolds their bands onto the host's. None of these functionals has the carriers' dynamical screening, which narrows a real doped crystal's gap, and only the hybrid has part of their exchange. The gap's narrowing by carriers missed our check: for Si in β-Ga₂O₃ and Zn in GaAs, HSE06 gave only about 12% of that inferred from measurements, and the meta-GGAs about 5%. For 11 isovalent dopants in tetrahedral hosts and In₂O₃, HSE06's change of gap, with the lattice free, always had the measured sign, and a median error of 0.02 eV, or 18% (15 to 34% in the meta-GGAs). It missed our check on the differences between one host's dopants. The array's shape matters. For 147 dopants in two shapes of cell, scaled to one concentration, r²SCAN's change of gap differed by a median of 0.012 eV (28% of it), and for one in ten by over 0.04 eV, or more than its own size. The edges are the host's own, at Γ and at Γ, and each is the mean of any states that the dopant splits, at one k-point of the cell. Its own states, a split-off one or another valley may lie further into the gap."], "members": [{"member": "Li", "r²SCAN": 0.019, "TASK": 0.013, "LAK": 0.013}, {"member": "Na", "r²SCAN": -0.001, "TASK": -0.004, "LAK": -0.006}, {"member": "Al", "r²SCAN": -0.012, "TASK": -0.023, "LAK": -0.011}, {"member": "Cu", "note": "In r²SCAN, TASK and LAK it has a moment. In r²SCAN, TASK and LAK its carriers are neither clearly free nor clearly bound. In r²SCAN, TASK and LAK a band edge isn't well defined."}, {"member": "Ga", "note": "In TASK and LAK it has a moment. In TASK and LAK its carriers are neither clearly free nor clearly bound. In TASK and LAK a band edge isn't well defined.", "r²SCAN": -0.083}, {"member": "In", "note": "In TASK it has a moment. In TASK and LAK its carriers are neither clearly free nor clearly bound. In TASK a band edge isn't well defined.", "r²SCAN": -0.067, "LAK": -0.072}], "agreement": {"margin": 0.01, "all methods": {"on_each_member's_sign": {"agree": 3, "disagree": 0, "too_close_to_tell": 1}, "on_each_pair's_order": {"agree": 5, "disagree": 0, "too_close_to_tell": 1}}, "LAK against r²SCAN": {"on_each_member's_sign": {"agree": 3, "disagree": 0, "too_close_to_tell": 1}, "on_each_pair's_order": {"agree": 5, "disagree": 0, "too_close_to_tell": 1}, "mean_difference": -0.00375, "mean_absolute_difference_as_percent_of_the_mean_size": 17.2, "mean_absolute_difference_in_changes_between_members_as_percent_of_their_mean_size": 7.8}, "TASK against r²SCAN": {"on_each_member's_sign": {"agree": 2, "disagree": 0, "too_close_to_tell": 1}, "on_each_pair's_order": {"agree": 3, "disagree": 0}, "mean_difference": -0.00667, "mean_absolute_difference_as_percent_of_the_mean_size": 62.5, "mean_absolute_difference_in_changes_between_members_as_percent_of_their_mean_size": 25.8}}}, {"quantity": "the change in the gap once the lattice is free, in eV", "methods_and_checks": ["Plane-wave PAW calculations in VASP 6.6.1 (our patched build) of ordered supercells with the undoped lattice, on r²SCAN's structures (with rVV10 in a layered host), with no spin–orbit coupling. Our own script unfolds their bands onto the host's. None of these functionals has the carriers' dynamical screening, which narrows a real doped crystal's gap, and only the hybrid has part of their exchange. The gap's narrowing by carriers missed our check: for Si in β-Ga₂O₃ and Zn in GaAs, HSE06 gave only about 12% of that inferred from measurements, and the meta-GGAs about 5%. For 11 isovalent dopants in tetrahedral hosts and In₂O₃, HSE06's change of gap, with the lattice free, always had the measured sign, and a median error of 0.02 eV, or 18% (15 to 34% in the meta-GGAs). It missed our check on the differences between one host's dopants. The array's shape matters. For 147 dopants in two shapes of cell, scaled to one concentration, r²SCAN's change of gap differed by a median of 0.012 eV (28% of it), and for one in ten by over 0.04 eV, or more than its own size. The edges are the host's own, at Γ and at Γ, and each is the mean of any states that the dopant splits, at one k-point of the cell. Its own states, a split-off one or another valley may lie further into the gap. To that is added the undoped host's change of gap, in r²SCAN, under the strain that would free the doped cell."], "members": [{"member": "Li", "r²SCAN": 0.021, "TASK": 0.015, "LAK": 0.015}, {"member": "Na", "r²SCAN": -0.02, "TASK": -0.023, "LAK": -0.024}, {"member": "Al", "r²SCAN": -0.032, "TASK": -0.043, "LAK": -0.031}, {"member": "Cu", "note": "In r²SCAN, TASK and LAK it has a moment. In r²SCAN, TASK and LAK its carriers are neither clearly free nor clearly bound. In r²SCAN, TASK and LAK a band edge isn't well defined."}, {"member": "Ga", "note": "In TASK and LAK it has a moment. In TASK and LAK its carriers are neither clearly free nor clearly bound. In TASK and LAK a band edge isn't well defined.", "r²SCAN": -0.101}, {"member": "In", "note": "In TASK it has a moment. In TASK and LAK its carriers are neither clearly free nor clearly bound. In TASK a band edge isn't well defined.", "r²SCAN": -0.101, "LAK": -0.106}], "agreement": {"margin": 0.01, "all methods": {"on_each_member's_sign": {"agree": 4, "disagree": 0}, "on_each_pair's_order": {"agree": 5, "disagree": 0, "too_close_to_tell": 1}}, "LAK against r²SCAN": {"on_each_member's_sign": {"agree": 4, "disagree": 0}, "on_each_pair's_order": {"agree": 5, "disagree": 0, "too_close_to_tell": 1}, "mean_difference": -0.0035, "mean_absolute_difference_as_percent_of_the_mean_size": 9.2, "mean_absolute_difference_in_changes_between_members_as_percent_of_their_mean_size": 5.8}, "TASK against r²SCAN": {"on_each_member's_sign": {"agree": 3, "disagree": 0}, "on_each_pair's_order": {"agree": 3, "disagree": 0}, "mean_difference": -0.00667, "mean_absolute_difference_as_percent_of_the_mean_size": 27.4, "mean_absolute_difference_in_changes_between_members_as_percent_of_their_mean_size": 15.1}}}, {"quantity": "the Fermi level's depth into the valence band, in eV", "methods_and_checks": ["Plane-wave PAW calculations in VASP 6.6.1 (our patched build) of ordered supercells with the undoped lattice, on r²SCAN's structures (with rVV10 in a layered host), with no spin–orbit coupling. Our own script unfolds their bands onto the host's. The rise of the absorption edge, or of the Fermi level over the valence edge, missed our check: for 10 donors in oxides and GaN, HSE06's was always above the measured one, by a median of 0.24 eV, or 82%, and the meta-GGAs' by 0.23 to 0.29 eV. It had the right order in 39 of the 41 pairs of one lab's samples that differ by over 0.05 eV. Between two shapes of cell, for 120 donors and acceptors in r²SCAN, the dopant's effect on the Fermi level differed by a median of 0.006 eV (2% of its depth), and for one in ten by over 0.04 eV (9%). Its effect on the mass differed by under 4% of the mass for nine in ten."], "members": [{"member": "Li", "r²SCAN": 0.088, "TASK": 0.089, "LAK": 0.086}, {"member": "Na", "r²SCAN": 0.08, "TASK": 0.081, "LAK": 0.079}], "agreement": {"margin": 0.03, "all methods": {"on_each_member's_sign": {"agree": 2, "disagree": 0}, "on_each_pair's_order": {"agree": 0, "disagree": 0, "too_close_to_tell": 1}}, "TASK against r²SCAN": {"on_each_member's_sign": {"agree": 2, "disagree": 0}, "on_each_pair's_order": {"agree": 0, "disagree": 0, "too_close_to_tell": 1}, "mean_difference": 0.001, "mean_absolute_difference_as_percent_of_the_mean_size": 1.2, "mean_absolute_difference_in_changes_between_members_as_percent_of_their_mean_size": null}, "LAK against r²SCAN": {"on_each_member's_sign": {"agree": 2, "disagree": 0}, "on_each_pair's_order": {"agree": 0, "disagree": 0, "too_close_to_tell": 1}, "mean_difference": -0.0015, "mean_absolute_difference_as_percent_of_the_mean_size": 1.8, "mean_absolute_difference_in_changes_between_members_as_percent_of_their_mean_size": null}}}, {"quantity": "the holes' optical mass, in free electron masses", "methods_and_checks": ["Plane-wave PAW calculations in VASP 6.6.1 (our patched build) of ordered supercells with the undoped lattice, on r²SCAN's structures (with rVV10 in a layered host), with no spin–orbit coupling. Our own script unfolds their bands onto the host's. The masses missed our check against measured plasma energies: for 10 pairs of host and dopant, HSE06's median error was 32%, and the meta-GGAs' 19 to 34%. In HSE06, Mo in In₂O₃ got no mass, and counts as a miss. P in Ge was within 1%, Sn in In₂O₃ about 10% too light, C in GaAs 45% too heavy, and Nb in SrTiO₃ 65% too light. Two labs' masses for Al in ZnO themselves differ by a factor of 1.8. Between two shapes of cell, for 120 donors and acceptors in r²SCAN, the dopant's effect on the Fermi level differed by a median of 0.006 eV (2% of its depth), and for one in ten by over 0.04 eV (9%). Its effect on the mass differed by under 4% of the mass for nine in ten."], "members": [{"member": "Li", "r²SCAN": 0.696, "TASK": 0.7, "LAK": 0.72}, {"member": "Na", "r²SCAN": 0.778, "TASK": 0.787, "LAK": 0.803}], "agreement": {"margin": 0.06, "all methods": {"on_each_member's_sign": {"agree": 2, "disagree": 0}, "on_each_pair's_order": {"agree": 1, "disagree": 0}}, "TASK against r²SCAN": {"on_each_member's_sign": {"agree": 2, "disagree": 0}, "on_each_pair's_order": {"agree": 1, "disagree": 0}, "mean_difference": 0.0065, "mean_absolute_difference_as_percent_of_the_mean_size": 0.9, "mean_absolute_difference_in_changes_between_members_as_percent_of_their_mean_size": 6.1}, "LAK against r²SCAN": {"on_each_member's_sign": {"agree": 2, "disagree": 0}, "on_each_pair's_order": {"agree": 1, "disagree": 0}, "mean_difference": 0.0245, "mean_absolute_difference_as_percent_of_the_mean_size": 3.3, "mean_absolute_difference_in_changes_between_members_as_percent_of_their_mean_size": 1.2}}}, {"quantity": "the holes' optical mass over that of the undoped host's rigid bands with as many, less one, in %", "methods_and_checks": ["Plane-wave PAW calculations in VASP 6.6.1 (our patched build) of ordered supercells with the undoped lattice, on r²SCAN's structures (with rVV10 in a layered host), with no spin–orbit coupling. Our own script unfolds their bands onto the host's. Between two shapes of cell, for 120 donors and acceptors in r²SCAN, the dopant's effect on the Fermi level differed by a median of 0.006 eV (2% of its depth), and for one in ten by over 0.04 eV (9%). Its effect on the mass differed by under 4% of the mass for nine in ten."], "members": [{"member": "Li", "r²SCAN": 4.0, "TASK": 5.0, "LAK": 4.0}, {"member": "Na", "r²SCAN": 16.0, "TASK": 18.0, "LAK": 16.0}], "agreement": {"margin": 8.0, "all methods": {"on_each_member's_sign": {"agree": 1, "disagree": 0, "too_close_to_tell": 1}, "on_each_pair's_order": {"agree": 1, "disagree": 0}}, "TASK against r²SCAN": {"on_each_member's_sign": {"agree": 1, "disagree": 0, "too_close_to_tell": 1}, "on_each_pair's_order": {"agree": 1, "disagree": 0}, "mean_difference": 1.5, "mean_absolute_difference_as_percent_of_the_mean_size": 15.0, "mean_absolute_difference_in_changes_between_members_as_percent_of_their_mean_size": 8.3}, "LAK against r²SCAN": {"on_each_member's_sign": {"agree": 1, "disagree": 0, "too_close_to_tell": 1}, "on_each_pair's_order": {"agree": 1, "disagree": 0}, "mean_difference": 0.0, "mean_absolute_difference_as_percent_of_the_mean_size": 0.0, "mean_absolute_difference_in_changes_between_members_as_percent_of_their_mean_size": 0.0}}}, {"quantity": "the rise of the vertical absorption edge with holes, at the undoped lattice, in eV", "methods_and_checks": ["Plane-wave PAW calculations in VASP 6.6.1 (our patched build) of ordered supercells with the undoped lattice, on r²SCAN's structures (with rVV10 in a layered host), with no spin–orbit coupling. Our own script unfolds their bands onto the host's. None of these functionals has the carriers' dynamical screening, which narrows a real doped crystal's gap, and only the hybrid has part of their exchange. The rise of the absorption edge, or of the Fermi level over the valence edge, missed our check: for 10 donors in oxides and GaN, HSE06's was always above the measured one, by a median of 0.24 eV, or 82%, and the meta-GGAs' by 0.23 to 0.29 eV. It had the right order in 39 of the 41 pairs of one lab's samples that differ by over 0.05 eV."], "members": [{"member": "Li", "r²SCAN": 0.184, "TASK": 0.176, "LAK": 0.175}, {"member": "Na", "r²SCAN": 0.156, "TASK": 0.151, "LAK": 0.148}], "agreement": {"margin": 0.03, "all methods": {"on_each_member's_sign": {"agree": 2, "disagree": 0}, "on_each_pair's_order": {"agree": 0, "disagree": 0, "too_close_to_tell": 1}}, "TASK against r²SCAN": {"on_each_member's_sign": {"agree": 2, "disagree": 0}, "on_each_pair's_order": {"agree": 0, "disagree": 0, "too_close_to_tell": 1}, "mean_difference": -0.0065, "mean_absolute_difference_as_percent_of_the_mean_size": 3.8, "mean_absolute_difference_in_changes_between_members_as_percent_of_their_mean_size": null}, "LAK against r²SCAN": {"on_each_member's_sign": {"agree": 2, "disagree": 0}, "on_each_pair's_order": {"agree": 0, "disagree": 0, "too_close_to_tell": 1}, "mean_difference": -0.0085, "mean_absolute_difference_as_percent_of_the_mean_size": 5.0, "mean_absolute_difference_in_changes_between_members_as_percent_of_their_mean_size": null}}}, {"quantity": "the lattice's mean linear strain over the dopants' density, in Å³", "methods_and_checks": ["r²SCAN in VASP 6.6.1 (our patched build): the stress of an ordered supercell, relaxed at the undoped lattice, over the host's stiffness. Against measured lattices, for 17 dopants in Si, Ge, diamond, GaAs, GaSb and two oxides, the median error in the strain over the dopants' density was 0.25 Å³, or 9%, with every sign right, which passed our check. In those oxides, Nb's in SrTiO₃ was 1% too large, and Sn's in In₂O₃ 37% too small. It has no layered host."], "members": [{"member": "Li", "r²SCAN": -0.43}, {"member": "Na", "r²SCAN": 4.16}, {"member": "Al", "r²SCAN": 4.53}, {"member": "Cu", "note": "In r²SCAN, TASK and LAK it has a moment. In r²SCAN, TASK and LAK its carriers are neither clearly free nor clearly bound. In r²SCAN, TASK and LAK a band edge isn't well defined.", "r²SCAN": -1.75}, {"member": "Ga", "note": "In TASK and LAK it has a moment. In TASK and LAK its carriers are neither clearly free nor clearly bound. In TASK and LAK a band edge isn't well defined.", "r²SCAN": 4.07}, {"member": "In", "note": "In TASK it has a moment. In TASK and LAK its carriers are neither clearly free nor clearly bound. In TASK a band edge isn't well defined.", "r²SCAN": 7.6}]}, {"quantity": "the gap between the cell's own filled and empty bands, at the undoped lattice, in eV", "methods_and_checks": ["Plane-wave PAW calculations in VASP 6.6.1 (our patched build) of ordered supercells with the undoped lattice, on r²SCAN's structures (with rVV10 in a layered host), with no spin–orbit coupling. Our own script unfolds their bands onto the host's. It's over the k-points that were run, and counts the dopant's own bands. It's negative where they overlap, and isn't given where the carriers are clearly free or a band is partly filled."], "members": [{"member": "Cu", "note": "In r²SCAN, TASK and LAK it has a moment. In r²SCAN, TASK and LAK its carriers are neither clearly free nor clearly bound. In r²SCAN, TASK and LAK a band edge isn't well defined."}, {"member": "Ga", "note": "In TASK and LAK it has a moment. In TASK and LAK its carriers are neither clearly free nor clearly bound. In TASK and LAK a band edge isn't well defined.", "TASK": -0.141}, {"member": "In", "note": "In TASK it has a moment. In TASK and LAK its carriers are neither clearly free nor clearly bound. In TASK a band edge isn't well defined.", "TASK": -0.183}]}]}